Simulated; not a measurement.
{"formula": "SrCaMnS3", "space_group": "Cmcm", "property": "effective masses", "method": {"name": "r²SCAN without spin–orbit coupling or phonons, as the bare bands' conductivity masses, averaged over each edge's carriers at 300 K", "program": "The DFT code and BoltzTraP2 26.3.1", "known_error": "We have no test on magnets or on bands as narrow as its holes', whose masses depend strongly on the functional, and whose real carriers often hop as small polarons."}, "notes": ["A carrier's mass is the harmonic mean over directions.", "The distance to the next band is the least at one k-point, among the states within 0.1 eV of the edge.", "The masses are averaged over magnetic domains.", "The moments are held in their order, which a real crystal may have lost at 300 K. Another order, even of nearly the same energy, can halve or double a heavy mass.", "The remaining notes are on the crystal's structure and ground state.", "r²SCAN can choose the wrong magnetic order, or give one to a crystal that really has none."], "caution": "The crystal's structure or ground state is in some doubt; see the notes after the results.", "structure": {"cell": {"a": 4.019, "b": 13.203, "c": 10.769}, "sites": [["Sr", "4c", 0, 0.245, 0.25], ["Ca", "4a", 0, 0, 0], ["Mn", "4c", 0, 0.5234, 0.25], ["S", "4c", 0, 0.9209, 0.25], ["S", "8f", 0, 0.3647, 0.58]], "relaxed_in": "r²SCAN", "starting_structure": "a calculated one from the Open Quantum Materials Database"}, "values": {"electron_mass_mₑ": 0.71, "electron_masses_by_direction_mₑ": {"along a": 0.51, "along b": 0.81, "along c": 0.94}, "electron_density_of_states_mass_mₑ": 0.7, "effective_density_of_conduction_states_at_300_K_per_cm3": 1.5e+19, "distance_to_the_next_conduction_band_of_its_spin_eV": 0.34, "hole_mass_mₑ": 3.6, "hole_masses_by_direction_mₑ": {"along c": 1.6, "along b": 5.7, "along a": 31}, "hole_density_of_states_mass_mₑ": 5.8, "effective_density_of_valence_states_at_300_K_per_cm3": 3.5e+20, "distance_to_the_next_valence_band_of_its_spin_eV": 0.0}, "ground_state": {"method": "r²SCAN", "program": "dft", "energy_above_hull_meV_per_atom": 68, "magnetic_order": "antiferromagnetic"}, "notes_on_the_results": {"notes": ["The magnetic cell is twice as large as the crystal's primitive cell. That folds the bands, so the next band can be the same one, brought from another wavevector.", "The remaining notes are on the crystal's structure and ground state.", "Without a U, the gap in r²SCAN of a compound with moments on an open d shell can be several times too narrow."]}, "run_times": {"this_property": ["r²SCAN single point with band energies, 5 runs (24 atoms, 72 k-points, spin-polarised): from 57 s (bands at 38 k-points) to 3.2 min (bands at 246 k-points) on 16 vCPUs (Intel Xeon), summing to 12 min.", "BoltzTraP2, band interpolation and Boltzmann transport (24 atoms, 12 bands, 512 irreducible k-points): 5 s on 4 vCPUs (AMD EPYC).", "Together these used 3.2 vCPU-hours."]}}